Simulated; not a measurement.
{"formula": "Zn5TeSe4", "space_group": "I-4m2", "property": "point defect", "of": {"defect": "N on Se's site", "site": ["Se", "4f", 0, 0.5, 0.0483]}, "method": {"name": "HSE06 supercell at one k-point, with the atoms held where r²SCAN left them after a search in PBEsol, and corrected for its size", "program": "VASP 6.6.1, with our DFT code for the band gap and the permittivities, and pydefect 0.10.1 for the correction"}, "notes": ["Charges from +1 to −1 were calculated, in a supercell of 90 atoms whose images lie 12.2 Å apart. There, at one mean-value k-point, away from Γ, VASP relaxed eleven defect structures with PBEsol, and then, with r²SCAN, the best at each charge that the defect held. A relaxation stops, often at its first step in the second functional, once it is predicted to gain under 4 meV more in the first or 8 meV in the second, and that gain is counted. One that runs out of steps may have up to 50 meV left. The size correction (after Kumagai and Oba) uses a static permittivity of 9.7 to 9.8 by axis. Of two sites it is on the one that is lowest at a charge of −1, by 0.00 eV in PBEsol. Its other charges were started only there, and on another site its levels may differ.", "Only the nearest neighbours are listed, so longer bonds may be left out.", "A shallow level's depth isn't the hybrid's own, since the model takes its mass and permittivity from the study in r²SCAN.", "The remaining notes are on the crystal's structure and ground state.", "The gap in r²SCAN is typically 20 to 30% too narrow, by our tests.", "With spin–orbit coupling a gap in r²SCAN is usually too narrow, so it needn't be nearer the real one than the gap without."], "values": {"host_band_gap_eV": 2.07, "stable_charges": [0, -1], "transition_levels": [{"charges": "0/-1", "above_valence_band_eV": 0.09, "below_conduction_band_eV": 1.98, "kind": "shallow acceptor"}]}, "structure": {"cell": {"a": 4.078, "c": 28.681}, "sites": [["Zn", "2a", 0, 0, 0], ["Zn", "4e", 0, 0, 0.1937], ["Zn", "4e", 0, 0, 0.4033], ["Te", "2c", 0, 0.5, 0.25], ["Se", "4f", 0, 0.5, 0.0483], ["Se", "4f", 0, 0.5, 0.6451]], "relaxed_in": "r²SCAN", "starting_structure": "a calculated one from the Materials Project"}, "ground_state": {"method": "r²SCAN", "program": "our DFT code", "energy_above_hull_meV_per_atom": 15, "magnetic_order": "none"}, "notes_on_the_results": {"notes": ["VASP then ran HSE06 on three of the defect's structures and on the perfect cell, with the atoms held. Those are the states that were stable in r²SCAN or might become so, and the hybrid hasn't tested any other charge. The valence-band top is the perfect cell's highest level, moved by r²SCAN's step from its k-point to the true top, and the gap of 2.1 eV is HSE06's by our DFT code. These values leave out spin–orbit coupling, which narrows the ground state's gap by 0.21 eV.", "As the Fermi level rises through the gap, the defect's charge goes from 0 to −1. (0/−1) is shallow: no deeper state of its hole was found, and a hydrogen-like model with a calculated band mass of 0.63 free-electron masses binds it by roughly 0.089 eV. No positive state was found to be stable in the gap.", "Counting from the valence-band top, the study from r²SCAN's energies, in the same gap, has (0/−1) shallow, about 0.089 eV from the valence-band top by a hydrogen-like model.", "At a charge of −1, it has 4 Zn at 1.98 Å, where Se had 4 Zn at 2.47 Å.", "These further numbers aren't settled. Another state at a charge of 0 isn't counted, since some of the charge is in a band. If it is counted, then by HSE06's own states, at 0 and −1, (0/−1) lies 0.04 eV above the valence-band top. The energy of so spread a hole depends on the cell. At its one k-point, the perfect crystal's highest filled level lies 0.17 eV below the valence-band top, and the hole gains up to 0.06 eV by exchange with itself."], "on_the_method": {"known_error": "Only two deep acceptors' levels were checked, which were 0.06 and 0.13 eV deeper than measured."}}, "run_times": {"this_property": ["Our DFT code, r²SCAN single point (10 atoms, 49 k-points): 7 s on 4 vCPUs (Intel Xeon 6975P-C).", "Our DFT code, HSE06 single point (10 atoms, 49 k-points): 40 s on 16 vCPUs (Intel Xeon).", "Our DFT code, r²SCAN single point with band energies (10 atoms, 81 k-points, bands at 4 k-points): 9 s on 4 vCPUs (Intel Xeon 6975P-C).", "Our DFT code, r²SCAN DFPT Γ-point phonons, permittivity and Born charges with their ground state (10 atoms, 81 k-points, 392-point k-mesh for the density and further k-points of its own for the field's response): 68 s on 16 vCPUs (AMD EPYC).", "pydefect, finite-size charge corrections, 11 runs: 2 to 3 s each on 4 vCPUs, summing to 25 s.", "Its runs, timed or not, include those on the perfect crystal, and the semilocal search for the defect's structures."]}}